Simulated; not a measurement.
{"formula": "Rb3YAc2Se6", "space_group": "C2/m", "property": "relaxed structure and formation energy", "method": {"name": "r²SCAN+rVV10", "program": "dft", "known_error": "On compounds with a large volume per atom in our tests, it missed measured formation enthalpies by 0.06 eV per atom and volumes by 1.7% on average."}, "notes": ["A learned potential took the relaxation's first steps, and DFT finished it. No distortion of lower symmetry was looked for, except any that an order of spins or orbitals brings, so the crystal may be unstable against one.", "The values with spin–orbit coupling rest on a further run, with no atom moved. All the others leave it out.", "The hull is built from a list of measured and predicted phases of these elements, in the same method. Most of those were relaxed by a learned potential and then loosely by DFT, which in a few left the potential's cell as it was.", "In our tests the cohesive energies of 22 transition metals missed by 0.4 eV per atom on average, and a compound carries its elements' errors in proportion.", "A label such as Rb1 counts that element's sites, in the structure's order.", "The formation energy is relative to bcc Rb, hcp Y (ferromagnetic in r²SCAN+rVV10, unlike the real metal; the moments lower that metal by about 40 meV per Y atom), fcc Ac and trigonal Se.", "Our list of phases has no other structure of this formula, so none was compared.", "Actinium has no stable isotope, so this crystal is radioactive.", "The gap in r²SCAN+rVV10 is typically 20 to 30% too narrow, by our tests.", "With spin–orbit coupling a gap in r²SCAN+rVV10 is usually too narrow, so it needn't be nearer the real one than the gap without."], "values": {"formation_energy_eV_per_atom": -2.062, "energy_above_hull_meV_per_atom": 14, "cohesive_energy_eV_per_atom": 4.62, "band_gap_eV": 2.64, "gap_is_direct": false, "least_direct_gap_eV": 2.84, "density_g_per_cm3": 5.18, "volume_Å3_per_atom": 33.98, "magnetic_order": "none", "formation_energy_with_spin_orbit_eV_per_atom": -2.06, "band_gap_with_spin_orbit_eV": 2.5, "least_direct_gap_with_spin_orbit_eV": 2.77, "dimensions_of_bonding": 3, "is_polar": false, "nearest_neighbours_Å": {"Y–Se": 2.92, "Ac–Se": 3.11, "Rb–Se": 3.41}, "neighbours": {"Rb1": "6 Se (4 at 3.41 and 2 at 3.58 Å) [RbSe₆ octahedron, angles 76 to 104°]", "Rb2": "6 Se (2 at 3.42, 2 at 3.44 and 2 at 3.55 Å) [RbSe₆ octahedron, angles 76 to 101°]", "Y": "6 Se at 2.92 Å [YSe₆ octahedron]", "Ac": "6 Se at 3.11 Å [AcSe₆ octahedron, angles 82 to 95°]", "Se1": "1 Y at 2.92 Å, 2 Ac at 3.11 Å and 3 Rb (2 at 3.44 and 1 at 3.58 Å)", "Se2": "1 Y at 2.92 Å, 2 Ac at 3.11 Å and 3 Rb (1 at 3.41, 1 at 3.42 and 1 at 3.55 Å)"}, "lowest_mixture_of_other_formulas": [{"formula": "RbAcSe2", "space_group": "R-3m", "share_of_atoms": 0.667, "formation_energy_eV_per_atom": -2.092, "structure_is_by_analogy": true}, {"formula": "RbYSe2", "space_group": "R-3m", "share_of_atoms": 0.333, "formation_energy_eV_per_atom": -2.043, "structure_is_by_analogy": true}], "energy_above_that_mixture_meV_per_atom": 14}, "structure": {"cell": {"a": 7.717, "b": 13.367, "c": 8.317, "beta": 108.09}, "sites": [["Rb", "2a", 0, 0, 0], ["Rb", "4g", 0, 0.3305, 0], ["Y", "2d", 0, 0.5, 0.5], ["Ac", "4h", 0, 0.1665, 0.5], ["Se", "4i", 0.2546, 0, 0.7064], ["Se", "8j", 0.2261, 0.3427, 0.706]], "relaxed_in": "r²SCAN+rVV10", "before_relaxation": {"source": "a calculated one from the Alexandria database", "space_group": "C2/m", "cell": {"a": 7.778, "b": 13.471, "c": 8.449, "beta": 107.92}, "sites": [["Rb", "2a", 0, 0, 0], ["Rb", "4g", 0, 0.3321, 0], ["Y", "2d", 0, 0.5, 0.5], ["Ac", "4h", 0, 0.1665, 0.5], ["Se", "4i", 0.2526, 0, 0.703], ["Se", "8j", 0.2255, 0.3423, 0.7032]]}}, "notes_on_the_results": {"notes": ["Through its 6 Se, Y shares edges with 6 Ac. Through its 6 Se, Ac shares edges with 3 Y and 3 Ac. That count leaves out Rb.", "No moments survive from a start with parallel spins.", "The band gap is indirect, from Γ to the zone-boundary point k = (0, 1, 0). The least direct gap lies at the zone-boundary point k = (0.5, 0.5, −0.5). Here k is in the reciprocal axes of the conventional cell."]}, "run_times": {"relaxation_and_ground_state": ["The learned potential PET-MAD, first guess at the structure, which DFT may not use (12 atoms): 18 s on 4 vCPUs (AMD EPYC).", "r²SCAN+rVV10 single point, 2 runs (12 atoms, 3×3×3 k-mesh): 63 s and 2.0 min (spin-polarised) on 4 vCPUs (Intel Xeon).", "r²SCAN+rVV10 single point (12 atoms, 100 k-points): 27 s on 16 vCPUs (Intel Xeon).", "r²SCAN+rVV10 relaxation (12 atoms, 3×3×3 k-mesh, 5 steps): 77 s on 16 vCPUs (Intel Xeon).", "r²SCAN+rVV10 single point with band energies, 2 runs (12 atoms, 3×3×3 k-mesh): 31 s (bands at 45 k-points) and 39 s (bands at 81 k-points) on 16 vCPUs (Intel Xeon).", "r²SCAN+rVV10 single point with band energies (12 atoms, 3×3×3 k-mesh, bands at 11 k-points): 83 s on 4 vCPUs (Intel Xeon).", "r²SCAN+rVV10+SOC single point with band energies, 2 runs (12 atoms, 3×3×3 k-mesh): 2.1 min (bands at 11 k-points) and 19 min (with a search for the band edges over many further k-points) on 16 vCPUs (Intel Xeon).", "Together these used 6.7 vCPU-hours."]}}